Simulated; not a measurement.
{"formula": "Ca3NiGe3", "space_group": "C2/m", "property": "optical response and colour of a metal", "method": {"name": "r²SCAN", "program": "dft", "known_error": "In our tests on 21 metals, its reflectance near 633 nm missed the measured one by 4 percentage points in the median, but by 19 to 28 in copper, TiN and AuAl₂, and in an earlier test by 38 in VN."}, "notes": ["The spectrum is that of independent particles, without local fields or spin–orbit coupling. The free electrons' damping isn't calculated, but taken as 0.1 eV. The transitions between bands are smeared by 0.1 eV, and their lifetimes, which would smooth peaks and dips, are left out.", "A reflectance is a flat surface's at normal incidence, and the colour is that of its mirror reflection in daylight. They and ε are means over polarisations. The film is free-standing and has that mean ε, and the sunlight is AM1.5G. The sphere is far smaller than the wavelength, and a value for a range is a mean over photon energy.", "The lowest plasmon is taken as the first energy at which ε₁ rises through zero with an ε₂ under 2, or under 5 if that zero is sharp. The strongest peak of energy loss can lie far higher. Over 8 eV ε₁ often grazes zero, so the plasmon can be many eV wide, and another zero could have counted. Its energy hasn't been tested against measurement."], "structure": {"cell": {"a": 10.674, "b": 4.344, "c": 14.026, "beta": 110.76}, "sites": [["Ca", "4i", 0.0296, 0, 0.3845], ["Ca", "4i", 0.0995, 0, 0.9198], ["Ca", "4i", 0.2452, 0, 0.2328], ["Ni", "4i", 0.2548, 0, 0.598], ["Ge", "4i", 0.3501, 0, 0.4586], ["Ge", "4i", 0.3908, 0, 0.9222], ["Ge", "4i", 0.4534, 0, 0.7596]], "relaxed_in": "r²SCAN", "starting_structure": "a calculated one from the Alexandria database"}, "values": {"unscreened_plasma_energy_of_free_electrons_eV": 2.92, "least_unscreened_plasma_energy_over_polarisations_eV": 2.08, "polarisation_of_plasmon_and_onset": "in the direction in which the crystal conducts best", "lowest_plasmon_eV": 14.09, "interband_onset_eV": null, "reflectance_percent": {"450 nm": 44, "550 nm": 42, "633 nm": 42, "650 nm": 41}, "permittivity_at_633_nm": {"ε1": 8.0, "ε2": 15}, "interband_ε2": {"0.5 eV": 16, "0.75 eV": 14, "1 eV": 13, "1.25 eV": 13, "1.5 eV": 11, "2 eV": 15, "3 eV": 11, "5 eV": 6.5}, "colour_CIELAB": {"L*": 71, "a*": 0, "b*": -2, "C*": 2}, "sunlight_absorbed_by_an_opaque_piece_percent": 55, "daylight_through_a_10_nm_film_percent": 31, "width_of_hyperbolic_range_eV": 0.02, "absorption_of_a_small_sphere_in_water_um2_per_um3": {"400 to 700 nm": 15, "700 to 1350 nm": 8.1}, "mean_interband_ε2_from_800_to_2500_nm": 13}, "ground_state": {"method": "r²SCAN", "program": "dft", "energy_above_hull_meV_per_atom": 9, "magnetic_order": "none"}, "notes_on_the_results": {"notes": ["The free electrons' plasma energy is 2.92 eV (3.9 along b, 2.4 at 43° from c and 2.1 at 22° from a). The plasmon is given for light polarised in the direction in which the crystal conducts best. That polarisation's ε₁ first rises through zero at 1.37 eV, but with an ε₂ of 6.3 that is too damped to count as a plasmon. The lowest zero that is sharp, or has little loss, is the plasmon at 14.09 eV.", "Up to 8 eV, the mean ε₂ of the transitions between bands has a local peak of 15 at 2.0 eV. For light polarised in the direction in which the crystal conducts best, the ε₂ of the transitions between bands is already over 1 at 0.3 eV, the lowest energy that is looked at, so no onset is given. A clear window, in which it stays under 1 just above the plasmon, is looked for only where the plasmon lies under 5 eV.", "At 633 nm, by axis, ε is 6.8 + 8.1i along b, 6.9 + 17i at 53° from c and 10 + 20i at 33° from a. Depending on the polarisation, the reflectance runs from 33 to 51%, a contrast of 19 points by the unrounded values.", "Between 0.5 and 5 eV, a small sphere of it in water absorbs with its most prominent peak at 1.37 eV, where its cross-section for each volume is 9.7 μm² per μm³ and ε is −0.05 + 6.3i for the polarisation that absorbs most. By 5 eV that cross-section has risen further, to 73. The sphere's plasmon needs ε₁ near −3.5 and a small ε₂.", "From 2.48 eV to 3.75 eV, ε₁ is negative for one polarisation and positive for another, and that is the widest of several such stretches. But to count as hyperbolic it has to be larger in size than ε₂ in both, and no such range is 0.05 eV wide. Within that stretch it comes nearest at 3.28 eV, where ε is −2.8 + 9.9i nearly perpendicular to the ab plane and 3.1 + 8.2i along b."]}, "run_times": {"this_property": ["r²SCAN single point with independent-particle optics (14 atoms, 225 k-points, 218 bands, k·p interpolation between the k-points): 1.7 min on 16 vCPUs (AMD EPYC)."]}}